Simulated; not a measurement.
{"formula": "LaZn3Ga4", "space_group": "P4/mmm", "property": "Bader charges", "method": {"name": "r²SCAN, with Bader's analysis of the density", "program": "our DFT code", "known_error": "In our tests on over 100 crystals, our DFT code's and VASP's mean charges of an element differed by 0.01 e in the median, and by about 0.3 e at most, in perchlorates, where our DFT code's match a calculation with all the electrons."}, "notes": ["Sites are numbered by element in the order of the structure's list, and are given only where an element's atoms differ by 0.05 e or more.", "A Bader charge is not an oxidation state: in a salt it's usually smaller, and in an alloy it also counts how the atoms share the space.", "Our own script averages the atoms' charges, and gives any maximum of the density on a bond between two like atoms of a non-metal or metalloid to those atoms.", "Electrons between the atoms, as in an electride, count as an atom's unless the density has a maximum there."], "structure": {"cell": {"a": 4.38, "c": 7.814}, "sites": [["La", "1a", 0, 0, 0], ["Zn", "1b", 0, 0, 0.5], ["Zn", "2h", 0.5, 0.5, 0.154], ["Ga", "4i", 0, 0.5, 0.325]], "relaxed_in": "r²SCAN", "starting_structure": "a calculated one from the Alexandria database"}, "values": {"mean_charges_e": {"La": 1.48, "Zn": -0.3, "Ga": -0.14}, "charges_of_unlike_sites_e": {"Zn1": -0.13, "Zn2": -0.39}, "mean_basin_volumes_Å3": {"La": 23.0, "Zn": 17.0, "Ga": 19.0}}, "ground_state": {"method": "r²SCAN", "program": "our DFT code", "energy_above_hull_meV_per_atom": 22, "magnetic_order": "none"}, "run_times": {"this_property": ["Our DFT code, r²SCAN single point with Bader charges (8 atoms, 576 k-points): 28 s on 4 vCPUs (AMD EPYC)."]}}